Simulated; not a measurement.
{"formula": "GdY3Ni4", "space_group": "Pm", "property": "plasma frequency and Fermi velocity", "method": {"name": "r²SCAN", "program": "The DFT code and BoltzTraP2 26.3.1", "known_error": "In our tests on 28 metals, its plasma frequencies missed the measured ones by 13% in the median and were mostly too high, most of all in the magnets Fe and FeSn, at 1.7 and 2.6 times the measured."}, "notes": ["BoltzTraP2 interpolated the bands from 927 irreducible k-points. The sums over the Fermi surface are at 300 K, without spin–orbit coupling. The plasma frequency is Drude's, unscreened. All electrons are taken to have one mean free path λ, which isn't calculated. Correlations that make electrons heavier are left out.", "These are the figures of the magnetic order that is given, and can change much with that order.", "The remaining notes are on the crystal's structure and ground state.", "r²SCAN can choose the wrong magnetic order in a metal."], "caution": "The crystal's structure or ground state is in some doubt; see the notes after the results.", "values": {"plasma_frequency_eV": 3.23, "rms_fermi_velocity_1e5_m_per_s": 3.4, "resistivity_times_mean_free_path_1e-16_ohm_m2": 17.1, "lowest_plasma_frequency_eV": 2.59, "highest_plasma_frequency_eV": 3.54, "resistivity_times_mean_free_path_along_best_axis_1e-16_ohm_m2": 14.4, "resistivity_times_mean_free_path_along_worst_axis_1e-16_ohm_m2": 24.8, "spin_polarisation_of_current_percent": 1}, "structure": {"cell": {"a": 5.481, "b": 4.101, "c": 7.167, "beta": 90.11}, "sites": [["Gd", "1a", 0, 0, 0], ["Y", "1a", 0.2362, 0, 0.4994], ["Y", "1b", 0.5, 0.5, 0.8594], ["Y", "1b", 0.7355, 0.5, 0.3611], ["Ni", "1a", 0.4868, 0, 0.1445], ["Ni", "1a", 0.7487, 0, 0.6442], ["Ni", "1b", 0.2498, 0.5, 0.2154], ["Ni", "1b", 0.9869, 0.5, 0.7146]], "relaxed_in": "r²SCAN", "starting_structure": "a calculated one from the Open Quantum Materials Database"}, "ground_state": {"method": "r²SCAN", "program": "dft", "energy_above_hull_meV_per_atom": 3, "magnetic_order": "ferromagnetic", "kind_of_order_is_decided_in_this_method": false}, "notes_on_the_results": {"notes": ["The plasma frequency is 3.54 eV along b, 3.46 along c and 2.59 along a, with a root mean square of 3.23.", "The resistivity times λ is 14.4 × 10⁻¹⁶ Ω m² along b, 15.1 along c and 24.8 along a, with a harmonic mean of 17.1.", "The mean plasma frequency is 2.29 eV for the majority spin and 2.27 eV for the minority spin, which add in squares. In these sums the two spins have 0.39 and 0.30 states per eV and atom, with root-mean-square velocities of 3.22 and 3.63 × 10⁵ m/s. With one relaxation time, the current's spin polarisation is 1%, in favour of the majority spin.", "The remaining notes are on the crystal's structure and ground state.", "The magnetic order is undecided, since the lowest states are too close to rank with confidence."]}, "run_times": {"this_property": ["r²SCAN single point with band energies, 6 runs (8 atoms, 560 k-points, spin-polarised): from 31 s (bands at 352 k-points) to 3.0 min (bands at 130 k-points) on 16 vCPUs, summing to 9.5 min.", "BoltzTraP2, band interpolation and Boltzmann transport, 3 runs (8 atoms, 9 bands): from 3 s (130 irreducible k-points) to 5 s (927 irreducible k-points) on 4 vCPUs (AMD EPYC), summing to 11 s.", "Together these used 2.5 vCPU-hours."]}}